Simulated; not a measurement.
{"formula": "HfAu2Zn3", "space_group": "P6/mmm", "property": "plasma frequency and Fermi velocity", "method": {"name": "r²SCAN", "program": "The DFT code and BoltzTraP2 26.3.1", "known_error": "In our tests on 28 metals, its plasma frequencies missed the measured ones by 13% in the median and were mostly too high, most of all in the magnets Fe and FeSn, at 1.7 and 2.6 times the measured."}, "notes": ["BoltzTraP2 interpolated the bands from 168 irreducible k-points. The sums over the Fermi surface are at 300 K, without spin–orbit coupling. The plasma frequency is Drude's, unscreened. All electrons are taken to have one mean free path λ, which isn't calculated. Correlations that make electrons heavier are left out."], "values": {"plasma_frequency_eV": 4.73, "rms_fermi_velocity_1e5_m_per_s": 6.71, "resistivity_times_mean_free_path_1e-16_ohm_m2": 16.4, "lowest_plasma_frequency_eV": 3.86, "highest_plasma_frequency_eV": 6.11, "resistivity_times_mean_free_path_along_best_axis_1e-16_ohm_m2": 11.7, "resistivity_times_mean_free_path_along_worst_axis_1e-16_ohm_m2": 20.5}, "structure": {"cell": {"a": 5.1, "c": 4.432}, "sites": [["Hf", "1a", 0, 0, 0], ["Au", "2c", "1/3", "2/3", 0], ["Zn", "3g", 0.5, 0, 0.5]], "relaxed_in": "r²SCAN", "starting_structure": "a calculated one from the Alexandria database"}, "ground_state": {"method": "r²SCAN", "program": "dft", "energy_above_hull_meV_per_atom": 77, "magnetic_order": "none"}, "notes_on_the_results": {"notes": ["The plasma frequency is 3.86 eV in the ab plane and 6.11 along c, with a root mean square of 4.73. On their own k-mesh, these sums have 0.32 states per eV and atom at the Fermi level.", "The resistivity times λ is 20.5 × 10⁻¹⁶ Ω m² in the ab plane and 11.7 along c, with a harmonic mean of 16.4."]}, "run_times": {"this_property": ["r²SCAN single point with band energies, 3 runs (6 atoms, 576 k-points): from 19 s (bands at 320 k-points) to 23 s (bands at 168 k-points) on 4 vCPUs (Intel Xeon), summing to 64 s.", "BoltzTraP2, band interpolation and Boltzmann transport, 2 runs (6 atoms, 4 bands): 7 s (72 irreducible k-points) and 9 s (168 irreducible k-points) on 4 vCPUs (Intel Xeon).", "Together these used 5.3 vCPU-minutes."]}}